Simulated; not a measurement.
{"material": "amorphous Zr₀.₈Hf₀.₂O₂ on 4H-SiC", "family": "amorphous insulators on GaN and silicon carbide", "design": {"channel": "4H-SiC", "host": "Zr", "guest": "Hf", "share": 0.2, "nitrogen": 0}, "what": "one cell of amorphous Zr₀.₈Hf₀.₂O₂", "formula": "Hf7Zr28O70", "method": "Quenched from the melt with the learned potential PET-MAD, which also gave the vibrations, and relaxed with its cell in r²SCAN (our DFT code). The gap with vibrations is from one snapshot, so its difference from the gap at rest is noisy. A gap is at Γ. It passes over one filled level for every 20 anions, and up to as many empty ones that are spread over fewer than ten atoms. The optical permittivity is from r²SCAN in VASP.", "check_against_measurements": {"summary": "Barriers for holes were compared with 18 photoemission values from three groups, mostly of simple oxides on GaN. A change of insulator within one group's values was 0.63 eV off, against 1.03 eV for predicting no change, but among the metal oxides alone it was hardly better than predicting no change. Barriers for electrons failed the same check (1.6 eV off, no better than no change), and oxynitrides, the interface's own dipole and the other properties are unchecked.", "properties": {"barrier for holes": {"bar": "missed, with an error in a change of 0.63 eV, where 0.5 was allowed and predicting no change gives 1.03", "least_change_taken_as_resolved": "0.65 eV"}}, "failed": {"barrier for electrons": "an error in a change of 1.63 eV, against a bar of 0.50 and 1.60 for predicting no change"}}, "known_limit": "Against 12 measured cases on GaN and SiC, ten of this method's conduction edges were within about 0.8 eV, as often high as low. MgO's was about 3 eV too low, and that of an oxide of Al and Ti 1.5 eV too high. So a change in the barrier for electrons between insulators was no better than predicting none.", "caveats": ["By our own rule, a cell is partly crystallised if its cations' strongest Bragg peak is over half a perfect crystal's. Glassy ones have 0.15 to 0.4 of it, and some lie between.", "The hybrid's gaps of these glasses can miss those of real films by about 2 eV either way. Silica's is 9.9 eV against a measured 8.9 (Afanas'ev and Stesmans, 2000), and MgO's barriers on GaN are 2.3 eV for holes and 0.1 for electrons, against a measured 1.2 and 2.8 (Supardan and colleagues, 2019)."], "quench_ps": 14.1, "partly_crystallised": false, "density_g_cm3": 6.187, "optical_permittivity_zz": 4.575, "gap_ev": {"r2scan": 4.41, "hse06": 5.513, "dielectric_dependent_pbe0": 5.979, "dielectric_dependent_pbe0_with_vibrations": 5.743}, "cations": {"Hf": {"anions_around": 6.714, "median_bond_angstrom": 2.111}, "Zr": {"anions_around": 6.821, "median_bond_angstrom": 2.147}}, "largest_force_left_ev_angstrom": 0.023, "structure_from_learned_potential": {"lattice_angstrom": [[10.982, 0.0, 0.0], [0.0, 10.982, 0.0], [0.0, 0.0, 10.982]], "sites_fractional": [["O", 0.241, 0.3292, 0.9946], ["O", 0.6499, 0.4262, 0.86], ["O", 0.2048, 0.5958, 0.0572], ["O", 0.1914, 0.0105, 0.6697], ["O", 0.4669, 0.4807, 0.0398], ["O", 0.5924, 0.8984, 0.235], ["Zr", 0.7872, 0.0022, 0.4751], ["Zr", 0.0631, 0.3835, 0.8382], ["Zr", 0.4096, 0.3024, 0.0692], ["Zr", 0.7849, 0.3397, 0.9557], ["Zr", 0.9343, 0.2672, 0.3554], ["Hf", 0.3553, 0.6423, 0.4816], ["Zr", 0.1162, 0.3002, 0.1245], ["O", 0.9297, 0.4415, 0.4471], ["O", 0.3374, 0.7327, 0.8343], ["O", 0.4772, 0.1692, 0.2059], ["Zr", 0.3235, 0.949, 0.5239], ["O", 0.5583, 0.7054, 0.5271], ["O", 0.9059, 0.8771, 0.8396], ["Zr", 0.321, 0.2789, 0.3679], ["O", 0.3631, 0.7553, 0.1149], ["O", 0.1927, 0.2405, 0.7685], ["Zr", 0.8153, 0.6343, 0.1748], ["Hf", 0.6019, 0.1053, 0.9569], ["O", 0.2275, 0.6496, 0.2973], ["O", 0.6769, 0.3005, 0.6423], ["O", 0.453, 0.9445, 0.8053], ["O", 0.1695, 0.6517, 0.5251], ["O", 0.6245, 0.1005, 0.4087], ["O", 0.9972, 0.0272, 0.9945], ["Zr", 0.7637, 0.6769, 0.5392], ["Zr", 0.6521, 0.8501, 0.0566], ["O", 0.0068, 0.5686, 0.8841], ["Zr", 0.8476, 0.3958, 0.6125], ["O", 0.3615, 0.7895, 0.6067], ["O", 0.9507, 0.7019, 0.4588], ["O", 0.8881, 0.5941, 0.6599], ["O", 0.0658, 0.3893, 0.2737], ["Zr", 0.1811, 0.6485, 0.8769], ["O", 0.2129, 0.4892, 0.7852], ["O", 0.2444, 0.447, 0.449], ["O", 0.8861, 0.2184, 0.5356], ["O", 0.2467, 0.2315, 0.5411], ["Zr", 0.8824, 0.6977, 0.8115], ["O", 0.4905, 0.9755, 0.0509], ["O", 0.3273, 0.0729, 0.3769], ["O", 0.6942, 0.5077, 0.5745], ["Hf", 0.4265, 0.9827, 0.2385], ["O", 0.724, 0.8429, 0.4378], ["O", 0.9984, 0.6377, 0.2185], ["Hf", 0.8088, 0.0182, 0.7708], ["O", 0.9223, 0.9371, 0.5855], ["O", 0.2602, 0.9372, 0.1785], ["Zr", 0.1461, 0.0417, 0.2915], ["O", 0.0809, 0.7713, 0.7486], ["O", 0.7483, 0.1716, 0.8645], ["O", 0.4302, 0.0703, 0.6147], ["O", 0.2503, 0.0196, 0.9068], ["O", 0.4589, 0.6055, 0.3302], ["O", 0.739, 0.6325, 0.3401], ["Zr", 0.0821, 0.9561, 0.848], ["O", 0.4429, 0.1897, 0.9166], ["O", 0.538, 0.762, 0.9372], ["O", 0.7667, 0.6864, 0.9534], ["O", 0.4815, 0.2977, 0.4388], ["O", 0.8793, 0.3752, 0.795], ["Zr", 0.9041, 0.996, 0.1398], ["Zr", 0.5157, 0.7763, 0.7295], ["Zr", 0.0596, 0.8023, 0.5608], ["Zr", 0.6695, 0.1726, 0.2403], ["O", 0.0111, 0.1577, 0.1981], ["O", 0.6936, 0.0467, 0.6312], ["Hf", 0.6093, 0.5818, 0.9638], ["Zr", 0.5623, 0.186, 0.5609], ["O", 0.6291, 0.2631, 0.0582], ["Zr", 0.269, 0.3905, 0.6327], ["O", 0.8362, 0.0775, 0.3125], ["Zr", 0.367, 0.5801, 0.1701], ["O", 0.0375, 0.9008, 0.2276], ["O", 0.0712, 0.146, 0.4256], ["O", 0.0542, 0.3597, 0.6453], ["Hf", 0.5849, 0.7464, 0.3402], ["O", 0.2388, 0.188, 0.2064], ["O", 0.9774, 0.3218, 0.9983], ["Zr", 0.0746, 0.1697, 0.6131], ["O", 0.8226, 0.8231, 0.1377], ["O", 0.7775, 0.3084, 0.2714], ["O", 0.6166, 0.6779, 0.1433], ["O", 0.5438, 0.6029, 0.7854], ["O", 0.9792, 0.0987, 0.7617], ["O", 0.4343, 0.3018, 0.6938], ["Zr", 0.3374, 0.1203, 0.7742], ["O", 0.4179, 0.8531, 0.3823], ["O", 0.761, 0.4874, 0.0687], ["O", 0.721, 0.7668, 0.702], ["Zr", 0.0694, 0.5587, 0.3848], ["Zr", 0.3588, 0.8696, 0.9581], ["Hf", 0.562, 0.446, 0.6901], ["O", 0.7225, 0.0532, 0.1019], ["O", 0.152, 0.8155, 0.9784], ["O", 0.4064, 0.5198, 0.6055], ["O", 0.3343, 0.3968, 0.2176], ["O", 0.1594, 0.9068, 0.4444], ["O", 0.687, 0.9508, 0.8952], ["Zr", 0.1562, 0.7613, 0.1614]]}, "structure_after_r2scan": {"lattice_angstrom": [[10.984, 0.028, 0.132], [0.028, 10.721, -0.015], [0.132, -0.015, 11.225]], "sites_fractional": [["O", 0.234, 0.3292, 0.0136], ["O", 0.6296, 0.4102, 0.8538], ["O", 0.2321, 0.609, 0.0463], ["O", 0.1974, 0.0153, 0.6952], ["O", 0.4646, 0.4741, 0.0494], ["O", 0.5964, 0.8856, 0.2368], ["Zr", 0.7794, 0.0052, 0.4689], ["Zr", 0.0464, 0.3924, 0.8211], ["Zr", 0.3942, 0.2916, 0.0905], ["Zr", 0.773, 0.3226, 0.9356], ["Zr", 0.9221, 0.2601, 0.3381], ["Hf", 0.4104, 0.68, 0.4992], ["Zr", 0.0929, 0.2506, 0.0907], ["O", 0.9245, 0.4236, 0.4392], ["O", 0.3336, 0.7652, 0.8414], ["O", 0.4723, 0.1545, 0.2159], ["Zr", 0.315, 0.9455, 0.5406], ["O", 0.5969, 0.6776, 0.5019], ["O", 0.9039, 0.8894, 0.8755], ["Zr", 0.2884, 0.2776, 0.3719], ["O", 0.3641, 0.7753, 0.1434], ["O", 0.1826, 0.2577, 0.7818], ["Zr", 0.8315, 0.6157, 0.14], ["Hf", 0.5836, 0.093, 0.9417], ["O", 0.2182, 0.6348, 0.2885], ["O", 0.6677, 0.3023, 0.6156], ["O", 0.4538, 0.9814, 0.837], ["O", 0.2377, 0.756, 0.5459], ["O", 0.621, 0.0992, 0.4054], ["O", 0.0144, 0.0673, 0.0073], ["Zr", 0.7802, 0.6995, 0.5526], ["Zr", 0.6545, 0.8425, 0.0571], ["O", 0.0076, 0.5798, 0.8968], ["Zr", 0.8465, 0.3701, 0.5989], ["O", 0.4434, 0.8202, 0.6243], ["O", 0.999, 0.6809, 0.4445], ["O", 0.9293, 0.6521, 0.655], ["O", 0.0361, 0.3748, 0.2307], ["Zr", 0.1897, 0.6588, 0.8795], ["O", 0.1949, 0.5072, 0.7626], ["O", 0.2057, 0.44, 0.455], ["O", 0.8814, 0.1838, 0.5136], ["O", 0.2492, 0.221, 0.5656], ["Zr", 0.8952, 0.7087, 0.8234], ["O", 0.4924, 0.9757, 0.063], ["O", 0.3176, 0.0635, 0.3854], ["O", 0.7296, 0.5217, 0.6088], ["Hf", 0.4213, 0.9623, 0.2495], ["O", 0.7451, 0.8308, 0.4211], ["O", 0.0085, 0.6287, 0.1884], ["Hf", 0.7998, 0.9936, 0.7557], ["O", 0.895, 0.9041, 0.5887], ["O", 0.2501, 0.9515, 0.1809], ["Zr", 0.1412, 0.0379, 0.3075], ["O", 0.0819, 0.7875, 0.765], ["O", 0.7355, 0.1532, 0.8464], ["O", 0.4234, 0.0691, 0.6258], ["O", 0.2429, 0.0384, 0.9227], ["O", 0.4656, 0.6196, 0.3304], ["O", 0.7748, 0.6106, 0.3075], ["Zr", 0.0821, 0.9724, 0.8551], ["O", 0.4338, 0.2033, 0.9256], ["O", 0.5219, 0.7552, 0.9588], ["O", 0.7582, 0.6819, 0.9476], ["O", 0.4473, 0.297, 0.4504], ["O", 0.8629, 0.3938, 0.7825], ["Zr", 0.9083, 0.9839, 0.136], ["Zr", 0.5382, 0.808, 0.7751], ["Zr", 0.0583, 0.7904, 0.5744], ["Zr", 0.6625, 0.1521, 0.2231], ["O", 0.0068, 0.134, 0.2152], ["O", 0.6831, 0.0385, 0.6237], ["Hf", 0.6019, 0.568, 0.961], ["Zr", 0.5445, 0.184, 0.5498], ["O", 0.6271, 0.2426, 0.0527], ["Zr", 0.2712, 0.3963, 0.6293], ["O", 0.8221, 0.0568, 0.2958], ["Zr", 0.3736, 0.5817, 0.179], ["O", 0.0348, 0.8916, 0.2398], ["O", 0.0975, 0.1975, 0.4115], ["O", 0.0335, 0.3398, 0.6398], ["Hf", 0.6261, 0.7184, 0.3208], ["O", 0.234, 0.1952, 0.2067], ["O", 0.9643, 0.317, 0.9721], ["Zr", 0.0797, 0.1522, 0.599], ["O", 0.8293, 0.8094, 0.1257], ["O", 0.7628, 0.2947, 0.2621], ["O", 0.6248, 0.6628, 0.138], ["O", 0.5505, 0.6139, 0.7858], ["O", 0.9693, 0.0832, 0.7446], ["O", 0.4311, 0.3096, 0.7012], ["Zr", 0.3329, 0.1401, 0.7816], ["O", 0.4126, 0.8523, 0.3993], ["O", 0.754, 0.4705, 0.0453], ["O", 0.728, 0.7844, 0.7105], ["Zr", 0.0658, 0.5345, 0.3479], ["Zr", 0.3474, 0.8877, 0.9789], ["Hf", 0.5664, 0.4547, 0.6881], ["O", 0.7308, 0.0328, 0.081], ["O", 0.1453, 0.8249, 0.9884], ["O", 0.4106, 0.5249, 0.602], ["O", 0.3452, 0.4024, 0.2389], ["O", 0.1207, 0.9635, 0.4854], ["O", 0.6659, 0.9261, 0.879], ["Zr", 0.1562, 0.76, 0.1634]]}, "run_times": ["r²SCAN and HSE06 on the channel's crystal in our DFT code (8 atoms): 8 s on 16 vCPUs (Intel Xeon).", "melt, quench and vibrations of the glass with PET-MAD, 6 runs (105 atoms): 776 to 2,480 s each on 4 vCPUs (AMD EPYC, Intel Xeon).", "r²SCAN relaxation of the glass in our DFT code, 6 runs (105 atoms): 126 to 591 s each on 16 vCPUs (AMD EPYC, Intel Xeon).", "levels of the glass in our DFT code, once with HSE06 and twice with dielectric-dependent PBE0, 6 runs (105 atoms): 230 to 538 s each on 16 vCPUs (AMD EPYC, Intel Xeon).", "melt and quench of the insulator on the channel with PET-MAD, 10 runs (270 atoms): 775 to 1,828 s each on 16 vCPUs (AMD EPYC, Intel Xeon).", "r²SCAN relaxation of the stack in our DFT code, 10 runs (366 atoms): 192 to 492 s each on 16 vCPUs (AMD EPYC, Intel Xeon)."]}